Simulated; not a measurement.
{"material": "a (111) superlattice of rock-salt SrO and BaO, with 2 and 1 planes of cations in turn, stress-free", "wanted": "its permittivity, soft modes and gap, as a capacitor's dielectric", "series": ["a (hkl) superlattice of rock-salt SrO and BaO, with 2 and 1 planes of cations in turn, stress-free: the layers' plane changes", "a (111) superlattice of rock-salt SrO and BaO, stress-free: the number of planes of each changes"], "method": "Plane-wave PAW DFT in VASP 6.6.1 (a patched build, r10), at 0 K and without spin, in a neutral periodic cell, Sr₈Ba₄O₁₂. It has a cutoff of 600 eV, mostly the GW potentials, a correction for Pulay stress, and 9 k-points, moved a quarter of a step off Γ. The learned potential PET-MAD searched for distortions from 34 shaken starts, and PBEsol relaxed its lowest minimum. Each functional relaxed the atoms and the lattice itself, and went on downhill wherever a vibration at Γ was unstable, alone or with a strain, whose stiffness was taken from the learned potential. So only distortions with this cell's period were tried. Force constants are by central differences: along all 69 directions in PBEsol, and along the soft and polar ones (12 in r²SCAN+rVV10 and 12 in the LDA) in the others, with PBEsol's between the rest. Optical permittivities and Born charges are by perturbation theory, which VASP doesn't have for meta-GGAs. So each permittivity that is labelled r²SCAN+rVV10 has that functional's structure and forces, but PBEsol's optical part and Born charges on that structure. For fields of 1 MV/cm, the atoms are relaxed at fixed strain under the field's forces on their zero-field Born charges, with the symmetry that the field leaves. Gaps are on a finer mesh through Γ. A hybrid's is for the r²SCAN+rVV10 structure, as PBEsol's gap there plus the hybrid's change from it on a coarse mesh. The dielectric-dependent hybrid is PBE0 with its share of exact exchange set to 1 over PBEsol's mean optical permittivity there. G₀W₀'s gap is likewise PBEsol's plus its change, from PBEsol's orbitals in the primitive cell, with full-frequency screening and the basis extrapolated from cutoffs of 250 and 400 eV.", "definitions": "Permittivities are relative and at fixed strain, for one domain with classical ions at 0 K, and have no part from moving walls, hopping defects or carriers. a, b and c are the conventional axes of the ideal rock-salt structure, as this cell deforms them. Where it shears them, values along a, b and c are along the three perpendicular directions that lie nearest to them. A mean is a third of the trace. A numerical range is for every force constant being 0.1 eV/Å² stiffer or softer, and a permittivity is given as over a value where a direction that carries a dipole is too flat to resolve. The permittivity between two fields is the change in electric displacement over the change in field, each applied to the relaxed cell. An axis's soft mode is the lowest transverse vibration that gives at least a tenth of the ions' permittivity along it, or else the one that gives most. Where several give about a tenth, a slight change in the forces can change which that is. A negative frequency is an imaginary one. A polar distortion is one that allows a polarisation which the ions on their ideal sites wouldn't, and may be only a dopant's off-centring. Shifts are from the nearest ideal sites, less the anions' mean shift. Their polarisation has no part from the electrons, and includes that of the atoms that move around a dopant or vacancy, which isn't ferroelectricity. Space groups hold within 0.012 Å, and coordinations are Hoppe's effective ones. A cell's framework is the bonds of the cations on Sr's sites, up to 1.3 times each one's mean length. The cell counts as its phase while it keeps most of the ideal framework's bonds, gains few others, and keeps roughly its shape, so it may be tilted, distorted, or rebuilt around a dopant.", "known_errors": ["Against measurements, where the first method is judged by marks that were set beforehand. In these checks alone, a cell with any polar distortion counts as having a 1/ε of 0, since none of the measured crystals is ferroelectric.", "1/ε of rock-salt oxides at room temperature, in r²SCAN+rVV10, PBEsol and the LDA: 4 values are off by a mean 20%, 32% and 29%, or with signs −18%, −32% and −27% (mark 20%). That passes.", "1/ε between undoped oxides or their axes, in r²SCAN+rVV10, PBEsol and the LDA: 20 changes are off by 23%, 24% and 26% of their mean size (mark 50%); the sign is right in 20, 20 and 20 of 20 (mark 80%). That passes. Scored again afterwards, with each polar cell's own permittivity: 20 changes are off by 24%, 26% and 26% of their mean size; the sign is right in 20, 19 and 20 of 20.", "The permittivity in a field has no check against measurements for such oxides.", "Undoped oxides' soft modes at room temperature, in r²SCAN+rVV10, PBEsol and the LDA: 11 values are off by a mean 17%, 27% and 15%, or with signs −14%, −27% and −9% (mark 15%). That misses.", "Undoped oxides' lattice constants at room temperature, in r²SCAN+rVV10, PBEsol and the LDA: 12 values are off by a mean 0.2%, 0.3% and 1.2%, or with signs −0.2%, −0.3% and −1.2% (mark 0.5%). That passes.", "Undoped oxides' optical permittivity, which for the first method is PBEsol's on its structure, in r²SCAN+rVV10, PBEsol and the LDA: 7 values are off by a mean 15%, 16% and 15%, or with signs 15%, 16% and 15% (mark 10%). That misses.", "Undoped oxides' gaps, mostly optical ones, in HSE06, the dielectric-dependent hybrid, r²SCAN+rVV10, PBEsol and the LDA: 18 values are off by a mean 8%, 6%, 29%, 42% and 40%, or with signs −2.6%, 3.0%, −29%, −42% and −40% (mark 10%); 11 changes are off by 38%, 20%, 38%, 48% and 43% of their mean size (mark 50%); the sign is right in 10, 11, 10, 9 and 10 of 11 (mark 80%). That passes.", "No superlattice has a check against measurements.", "A finer k-mesh moved a soft mode's force constant by up to 0.1 eV/Å² in rutile, anatase and SrTiO₃, which is about 3% of a permittivity of 100, and 30% of one of 1,000. Equivalent axes can differ by as much. Four cases were repeated whole on finer meshes, which moved their gaps by under 1%.", "In the first 63 repeats in Quantum ESPRESSO, with other potentials, PBEsol's 1/ε differed by a median 3%. Soft crystals differed more: KTaO₃'s permittivity was about 330 here and 2,500 there, and BaO's 109 and 75.", "The learned potential slightly favours polar forms. Of the first 135 cells that were searched again from another seed, two ended lower, by 1 and 4 meV per formula unit. "], "static_permittivity_normal_to_the_layers": {"r²SCAN+rVV10": 23.0, "PBEsol": 28.2, "LDA": 26.4}, "static_permittivity_along_a_b_c": {"r²SCAN+rVV10": [24.0, 24.0, 24.0], "PBEsol": [29.7, 29.7, 29.7], "LDA": [28.0, 28.0, 28.0]}, "mean_static_permittivity": {"r²SCAN+rVV10": 24.0, "PBEsol": 29.7, "LDA": 28.0}, "principal_static_permittivities": {"r²SCAN+rVV10": [23.0, 24.5, 24.5], "PBEsol": [28.2, 30.5, 30.5], "LDA": [26.4, 28.8, 28.8]}, "optical_permittivity_along_a_b_c": {"PBEsol on the r²SCAN+rVV10 structure": [4.04, 4.04, 4.04], "PBEsol": [4.05, 4.05, 4.05], "LDA": [4.06, 4.06, 4.06]}, "normal to the layers": {"static_permittivity's_numerical_range": {"r²SCAN+rVV10": [22.5, 23.6], "PBEsol": [27.3, 29.1], "LDA": [25.7, 27.1]}, "permittivity_between_fields_of_±1_MV_per_cm": {"r²SCAN+rVV10": 23.2, "PBEsol": 28.6, "LDA": 26.5}, "polarisation_gained_in_each_field_uC_per_cm2": {"r²SCAN+rVV10": [1.96, 1.96], "PBEsol": [2.44, 2.44], "LDA": [2.26, 2.26]}, "energy_stored_in_each_field_J_per_cm3": {"r²SCAN+rVV10": [0.99, 0.99], "PBEsol": [1.24, 1.24], "LDA": [1.14, 1.14]}}, "soft_mode_along_a_b_c_per_cm": {"r²SCAN+rVV10": [184, 184, 184], "PBEsol": [152, 152, 152], "LDA": [176, 176, 176]}, "its_share_of_the_ions'_permittivity": {"r²SCAN+rVV10": [0.6, 0.6, 0.6], "PBEsol": [0.13, 0.13, 0.13], "LDA": [0.58, 0.58, 0.58]}, "the_cell's_lowest_and_highest_optical_vibration_per_cm": {"PBEsol": [65, 423]}, "gap_eV": {"r²SCAN+rVV10": 3.11, "PBEsol": 2.65, "LDA": 2.53, "HSE06": 4.16, "dielectric-dependent hybrid": 4.86, "G₀W₀": 4.64}, "dielectric-dependent_hybrid's_share_of_exact_exchange": 0.247, "space_group": {"r²SCAN+rVV10": "P-3m1", "PBEsol": "P-3m1", "LDA": "P-3m1"}, "a_b_c_A": {"r²SCAN+rVV10": [5.268, 5.268, 5.268], "PBEsol": [5.247, 5.247, 5.247], "LDA": [5.192, 5.192, 5.192]}, "angles_deg": {"r²SCAN+rVV10": [89.8, 89.8, 89.8], "PBEsol": [89.8, 89.8, 89.8], "LDA": [89.7, 89.7, 89.7]}, "volume_per_formula_unit_A3": {"r²SCAN+rVV10": 36.55, "PBEsol": 36.12, "LDA": 34.99}, "mean_polar_shift_of_Sr_along_a_b_c_A": {"r²SCAN+rVV10": [0.0, 0.0, 0.0], "PBEsol": [0.0, 0.0, 0.0], "LDA": [0.0, 0.0, 0.0]}, "what_explains_them_in_r²SCAN+rVV10": {"by_element": {"Sr": {"mean_bond_A": 2.596, "shortest_bond_A": 2.595, "coordination": 6.0, "largest_shift_A": 0.07, "mean_PBEsol_born_charge_along_a_b_c_e": [2.48, 2.48, 2.48]}, "Ba": {"mean_bond_A": 2.714, "shortest_bond_A": 2.714, "coordination": 6.0, "largest_shift_A": 0.0, "mean_PBEsol_born_charge_along_a_b_c_e": [2.73, 2.73, 2.73]}, "O": {"largest_shift_A": 0.13, "mean_PBEsol_born_charge_along_a_b_c_e": [-2.56, -2.56, -2.56]}}, "framework's_bonds": {"ideal": 72, "lost": 0, "new": 0}, "valence_edge": {"over_the_mean_potential_at_the_oxygen_cores_eV": 120.97, "elements'_shares": {"O": 0.91, "Sr": 0.05}}, "conduction_edge": {"over_the_mean_potential_at_the_oxygen_cores_eV": 124.08, "elements'_shares": {"Sr": 0.55, "Ba": 0.39, "O": 0.06}}}, "changes": {"from": "rock-salt SrO, stress-free", "1000 over the mean static permittivity": {"r²SCAN+rVV10": -17.1, "PBEsol": -17.2, "LDA": -18.4, "methods_agree_on_the_sign": "yes"}, "the gap, in eV": {"r²SCAN+rVV10": -0.64, "PBEsol": -0.54, "LDA": -0.58, "HSE06": -0.65, "dielectric-dependent hybrid": -0.76, "G₀W₀": -0.68, "methods_agree_on_the_sign": "yes"}}, "r²SCAN+rVV10_structure": {"cell_A": [[5.257, 0.0, -5.257], [5.257, -5.257, 0.0], [-5.291, -5.291, -5.291]], "fractional_positions": {"Sr": "0.3333 0.8333 0.6739; 0.8333 0.3333 0.6739; 0.3333 0.3333 0.6739; 0.0000 0.5000 0.9928; 0.5000 0.0000 0.9928; 0.0000 0.0000 0.9928; 0.8333 0.8333 0.6739; 0.5000 0.5000 0.9928", "Ba": "0.1667 0.1667 0.3333; 0.1667 0.6667 0.3333; 0.6667 0.1667 0.3333; 0.6667 0.6667 0.3333", "O": "0.0000 0.0000 0.5146; 0.1667 0.1667 0.8333; 0.6667 0.6667 0.8333; 0.1667 0.6667 0.8333; 0.6667 0.1667 0.8333; 0.3333 0.3333 0.1520; 0.5000 0.5000 0.5146; 0.5000 0.0000 0.5146; 0.0000 0.5000 0.5146; 0.8333 0.8333 0.1520; 0.8333 0.3333 0.1520; 0.3333 0.8333 0.1520"}}, "run_times": ["a search with the learned potential PET-MAD, 3 runs (16 to 24 atoms): 32 to 47 s each on 16 vCPUs (AMD EPYC, Intel Xeon).", "PBEsol relaxation in VASP, 6 runs (16 to 24 atoms): 122 to 540 s each on 16 vCPUs (AMD EPYC, Intel Xeon).", "PBEsol forces on displaced atoms in VASP, 3 runs (16 to 24 atoms): 356 to 1,152 s each on 16 vCPUs (AMD EPYC).", "r²SCAN+rVV10 relaxation in VASP, 3 runs (16 to 24 atoms): 925 to 1,218 s each on 16 vCPUs (AMD EPYC).", "PBEsol permittivity and Born charges by perturbation theory in VASP, 4 runs (16 to 24 atoms): 752 to 1,070 s each on 16 vCPUs (AMD EPYC).", "r²SCAN+rVV10 forces on displaced atoms in VASP, 4 runs (16 to 24 atoms): 663 to 1,448 s each on 16 vCPUs (AMD EPYC).", "r²SCAN+rVV10 relaxation under constant forces in VASP (24 atoms): 1,207 s on 16 vCPUs (AMD EPYC).", "r²SCAN+rVV10 levels on a fine mesh in VASP (24 atoms): 776 s on 16 vCPUs (Intel Xeon).", "PBEsol relaxation under constant forces in VASP (24 atoms): 240 s on 16 vCPUs (AMD EPYC).", "PBEsol levels on a fine mesh in VASP, 4 runs (16 to 24 atoms): 141 to 481 s each on 16 vCPUs (AMD EPYC, Intel Xeon).", "LDA relaxation in VASP, 3 runs (16 to 24 atoms): 287 to 607 s each on 16 vCPUs (AMD EPYC).", "LDA forces on displaced atoms in VASP, 3 runs (16 to 24 atoms): 158 to 470 s each on 16 vCPUs (AMD EPYC, Intel Xeon).", "LDA permittivity and Born charges by perturbation theory in VASP (24 atoms): 1,231 s on 16 vCPUs (Intel Xeon).", "LDA relaxation under constant forces in VASP (24 atoms): 335 s on 16 vCPUs (AMD EPYC).", "LDA levels on a fine mesh in VASP (24 atoms): 560 s on 16 vCPUs (AMD EPYC).", "HSE06 single point in VASP, 3 runs (16 to 24 atoms): 338 to 1,030 s each on 32 vCPUs (AMD EPYC).", "dielectric-dependent hybrid single point in VASP (24 atoms): 1,092 s on 32 vCPUs (AMD EPYC).", "PBEsol levels corrected by G₀W₀ in VASP (6 atoms): 1,871 s on 32 vCPUs (AMD EPYC)."]}